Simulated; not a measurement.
{"formula": "LaY3", "space_group": "Cmmm", "property": "Bader charges", "method": {"name": "r²SCAN, with Bader's analysis of the density", "program": "our DFT code", "known_error": "In our tests on over 100 crystals, our DFT code's and VASP's mean charges of an element differed by 0.01 e in the median, and by about 0.3 e at most, in perchlorates, where our DFT code's match a calculation with all the electrons."}, "notes": ["A Bader charge is not an oxidation state: in a salt it's usually smaller, and in an alloy it also counts how the atoms share the space.", "Our own script averages the atoms' charges, and gives any maximum of the density on a bond between two like atoms of a non-metal or metalloid to those atoms."], "caution": "Some of these results are doubtful; see the notes after them.", "values": {"mean_charges_e": null}, "structure": {"cell": {"a": 7.349, "b": 10.149, "c": 3.693}, "sites": [["La", "2a", 0, 0, 0], ["Y", "2b", 0.5, 0, 0], ["Y", "4f", 0.25, 0.25, 0.5]], "relaxed_in": "r²SCAN", "starting_structure": "a calculated one from the Alexandria database"}, "ground_state": {"method": "r²SCAN", "program": "our DFT code", "energy_above_hull_meV_per_atom": 59, "magnetic_order": "antiferromagnetic"}, "notes_on_the_results": {"notes": ["A run for this analysis departs from the ground state's: a moment differs by 0.42 μB. So one of the two isn't converged, or they are in different states. For that reason its figures, which follow, don't count as the crystal's values.", "Bader charges, in e, as each element's mean: La −0.10 and Y +0.12.", "The density has maxima away from the nuclei, whose 0.25 electrons per formula unit belong to no atom.", "The atoms' regions have mean volumes, in Å³, of: La 37.2 and Y 32.7.", "The remaining notes are on the crystal's structure and ground state.", "Another structure of this formula, one built by analogy with a form of LaTb₃, in space group P6_3/mmc, lies 34 meV per atom below the crystal.", "Only some starts reach its moments, and DFT often gives such a metal moments that the real one lacks, so this one's may not be real."]}, "run_times": {"this_property": ["Our DFT code, r²SCAN single point with Bader charges, 2 runs (8 atoms, 864 k-points, spin-polarised): 3.4 to 4.0 min each on 16 vCPUs (AMD EPYC)."]}}